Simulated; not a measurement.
{"formula": "Fe8Co2Ni", "space_group": "C2/m", "property": "Bader charges", "method": {"name": "r²SCAN, with Bader's analysis of the density", "program": "our DFT code", "known_error": "In our tests on over 100 crystals, our DFT code's and VASP's mean charges of an element differed by 0.01 e in the median, and by about 0.3 e at most, in perchlorates, where our DFT code's match a calculation with all the electrons."}, "notes": ["Sites are numbered by element in the order of the structure's list, and are given only where an element's atoms differ by 0.05 e or more.", "A Bader charge is not an oxidation state: in a salt it's usually smaller, and in an alloy it also counts how the atoms share the space.", "Our own script averages the atoms' charges, and gives any maximum of the density on a bond between two like atoms of a non-metal or metalloid to those atoms.", "Electrons between the atoms, as in an electride, count as an atom's unless the density has a maximum there.", "The remaining notes are on the crystal's structure and ground state.", "r²SCAN puts the magnetic metals Cr, Fe and Co too low in energy beside many of their compounds, so one that has been made can seem unstable, most of all where that element is among its competing phases.", "r²SCAN can give a metal moments that are too large, or that the real one lacks, and can choose the wrong order."], "values": {"mean_charges_e": {"Fe": 0.1, "Co": -0.19, "Ni": -0.41}, "charges_of_unlike_sites_e": {"Fe1": 0.06, "Fe2": 0.07, "Fe3": 0.16, "Fe4": 0.11}, "mean_basin_volumes_Å3": {"Fe": 11.4, "Co": 11.7, "Ni": 12.4}}, "structure": {"cell": {"a": 14.521, "b": 2.848, "c": 6.37, "beta": 105.43}, "sites": [["Fe", "4i", 0.0924, 0, 0.4559], ["Fe", "4i", 0.1824, 0, 0.9043], ["Fe", "4i", 0.3622, 0, 0.8176], ["Fe", "4i", 0.4549, 0, 0.2737], ["Co", "4i", 0.2718, 0, 0.3641], ["Ni", "2a", 0, 0, 0]], "relaxed_in": "r²SCAN", "starting_structure": "a calculated one from the Alexandria database"}, "ground_state": {"method": "r²SCAN", "program": "our DFT code", "energy_above_hull_meV_per_atom": 25, "magnetic_order": "ferromagnetic"}, "run_times": {"this_property": ["Our DFT code, r²SCAN single point with Bader charges (11 atoms, 756 k-points, spin-polarised): 1.7 min on 16 vCPUs (AMD EPYC)."]}}